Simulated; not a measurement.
{"formula": "Y2BiO2", "space_group": "I4/mmm", "property": "surface energy and work function", "of": {"face": "(0 0 1)", "terminations": ["Y, with 2 O at 1.10 Å beneath it as cut", "Bi, with Y at 2.27 Å beneath it as cut"]}, "method": {"name": "r²SCAN on a slab", "program": "dft", "known_error": "In our r²SCAN tests, work functions were 0.2 eV too low on average and up to 0.7 (37 faces of 16 crystals), and five elements' mean surface energies within 21% of measurement; compounds' are untested."}, "notes": ["The surface stress is rough: in our test on one face of a metal, it went from 0.8 to 1.9 N/m with the mesh and the thickness.", "The cut breaks 26.7 Y–Bi (3.56 Å) bonds per nm², for the two new faces together.", "The slab's two sides differ, so its energy and stress are their means, and any pair of numbers is in the order of the terminations.", "The slab is bare and stoichiometric. A learned potential (PET-OMat) chose its cut and starting positions, from which r²SCAN relaxed it, with its middle held. A reconstruction may have been missed, and no other thickness was tried.", "The values leave out spin–orbit coupling."], "structure": {"cell": {"a": 3.869, "c": 13.49}, "sites": [["Y", "4e", 0, 0, 0.3314], ["Bi", "2a", 0, 0, 0], ["O", "4d", 0, 0.5, 0.25]], "relaxed_in": "r²SCAN", "starting_structure": "a calculated one from the Materials Project", "slab": {"atoms": 20, "thickness_A": 13.5, "surface_cell": {"a": 3.87, "b": 7.74, "gamma": 90.0}}}, "values": {"mean_surface_energy_J_per_m2": 1.31, "work_function_eV": [3.99, 4.9], "mean_tensile_surface_stress_averaged_over_directions_N_per_m": -0.3, "outer_atoms_move_out_from_slab_middle_A": [{"Y": -0.2}, {"Bi": 0.26}]}, "ground_state": {"method": "r²SCAN", "program": "dft", "energy_above_hull_meV_per_atom": 0, "magnetic_order": "none"}, "notes_on_the_results": {"notes": ["Relaxing doubles the face's cell.", "Another cut of this face gives 1.0 J/m²."]}, "run_times": {"this_property": ["The learned potential PET-OMat, first guess at the structure, which DFT may not use (5 atoms): 12 s on 4 vCPUs (Intel Xeon).", "The learned potential PET-OMat, screening and relaxations of candidate slabs, 3 runs (at most 112 atoms): from 38 s (1 face) to 4.2 min (12 faces) on 16 vCPUs (AMD EPYC), summing to 5.5 min.", "r²SCAN relaxation in a fixed cell, 4 runs (cell with vacuum, 5 steps): from 58 s (20 atoms, 50 k-points) to 2.6 min (40 atoms, 25 k-points) on 16 vCPUs (AMD EPYC), summing to 6.4 min.", "r²SCAN single point, 6 runs: from 26 s (20 atoms, 98 k-points, cell with vacuum) to 1.8 min (40 atoms, 56 k-points, cell with vacuum) on 16 vCPUs, summing to 5.7 min.", "r²SCAN single point (5 atoms, 1,932 k-points): 69 s on 4 vCPUs (Intel Xeon).", "Together these used 4.8 vCPU-hours.", "These runs were for 4 cuts of its faces together."]}}